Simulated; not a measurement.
{"formula": "SrBi15Ti12O48", "space_group": "P1", "property": "electric field gradients and quadrupole couplings", "method": {"name": "r²SCAN", "program": "dft", "known_error": "In our tests on 74 crystals, none a known magnet or with a U, 83 quadrupole couplings lay typically 10% from the measured ones, but small ones can be far off, and in four salts with nearly degenerate d orbitals Fe's Mössbauer splittings were mostly 1.6 to 3 times too large."}, "notes": ["The gradients are for atoms at rest. Vzz is the tensor's principal value of largest size. A coupling is the size of eQVzz/h, for the isotope's tabulated quadrupole moment Q (Stone, IAEA, INDC(NDS)-0833, 2021, and for Bi arXiv:2503.19488). A site's number counts its element's sites in the structure's order. The gradients are calculated with harder PAW data than usual, which can change the gradients at elements other than Bi by about a tenth.", "Spin–orbit coupling is left out, which can move the gradients at and beside Bi. In our tests it moved some heavy elements' by next to nothing, and Bi's in Bi₂Se₃ by over half.", "The gradients are those of the magnetic state, whose order, uneven filling of the orbitals or slight distortion can give a site a gradient or an asymmetry that the structure's symmetry forbids. Where it makes a site's atoms differ, the largest is given. An NQR line leaves out the hyperfine field of that order, which would split it.", "The remaining notes are on the crystal's structure and ground state.", "r²SCAN can choose the wrong magnetic order, or give one to a crystal that really has none."], "caution": "Some of these results are doubtful; see the notes after them.", "structure": {"cell": {"a": 5.433, "b": 10.78, "c": 16.917, "alpha": 89.96, "beta": 80.83, "gamma": 89.75}, "sites": [["Sr", "1a", -0.0023, 0.0018, 0.0015], ["Bi", "1a", 0.1006, 0.0041, 0.7412], ["Bi", "1a", 0.0951, 0.5003, 0.7449], ["Bi", "1a", 0.2153, 0.0098, 0.4545], ["Bi", "1a", 0.2133, 0.5098, 0.455], ["Bi", "1a", 0.2972, 0.2575, 0.3016], ["Bi", "1a", 0.3001, 0.7587, 0.3012], ["Bi", "1a", 0.4504, 0.2417, 0.0123], ["Bi", "1a", 0.4556, 0.7451, 0.0125], ["Bi", "1a", 0.5898, 0.2494, 0.7446], ["Bi", "1a", 0.6016, 0.7465, 0.7393], ["Bi", "1a", 0.7123, 0.2376, 0.4549], ["Bi", "1a", 0.7154, 0.7369, 0.4552], ["Bi", "1a", 0.7981, 0.4892, 0.3018], ["Bi", "1a", 0.7988, 0.9893, 0.3011], ["Bi", "1a", 0.9542, 0.5021, 0.0117], ["Ti", "1a", 0.0748, 0.7557, 0.8702], ["Ti", "1a", 0.0717, 0.2529, 0.8701], ["Ti", "1a", 0.2002, 0.2519, 0.618], ["Ti", "1a", 0.2097, 0.7544, 0.6179], ["Ti", "1a", 0.4353, 0.496, 0.134], ["Ti", "1a", 0.4453, 0.9969, 0.1316], ["Ti", "1a", 0.57, 0.9976, 0.8743], ["Ti", "1a", 0.5747, 0.4967, 0.8681], ["Ti", "1a", 0.7064, 0.9992, 0.6173], ["Ti", "1a", 0.7035, 0.4939, 0.6185], ["Ti", "1a", 0.9293, 0.2473, 0.1341], ["Ti", "1a", 0.9337, 0.7551, 0.1321], ["O", "1a", 0.0187, 0.4025, 0.6205], ["O", "1a", 0.0261, 0.9024, 0.6222], ["O", "1a", 0.0312, 0.1282, 0.3756], ["O", "1a", 0.0319, 0.6284, 0.3756], ["O", "1a", 0.031, 0.8787, 0.3756], ["O", "1a", 0.0291, 0.3784, 0.3764], ["O", "1a", 0.0516, 0.7158, 0.9813], ["O", "1a", 0.064, 0.2298, 0.9813], ["O", "1a", 0.1773, 0.2856, 0.7501], ["O", "1a", 0.195, 0.7918, 0.7513], ["O", "1a", 0.2046, 0.8768, 0.096], ["O", "1a", 0.2052, 0.3802, 0.0997], ["O", "1a", 0.2229, 0.1358, 0.1131], ["O", "1a", 0.235, 0.6359, 0.1128], ["O", "1a", 0.2653, 0.2176, 0.5134], ["O", "1a", 0.2659, 0.7172, 0.5139], ["O", "1a", 0.3305, 0.1081, 0.8453], ["O", "1a", 0.3364, 0.6105, 0.8447], ["O", "1a", 0.3765, 0.855, 0.8863], ["O", "1a", 0.389, 0.9757, 0.2352], ["O", "1a", 0.3995, 0.3518, 0.8769], ["O", "1a", 0.3887, 0.4786, 0.2375], ["O", "1a", 0.4277, 0.1073, 0.6521], ["O", "1a", 0.433, 0.6123, 0.6544], ["O", "1a", 0.5149, 0.3501, 0.6215], ["O", "1a", 0.5278, 0.8475, 0.6212], ["O", "1a", 0.5166, 0.033, 0.9834], ["O", "1a", 0.5303, 0.1199, 0.3756], ["O", "1a", 0.5291, 0.3695, 0.3759], ["O", "1a", 0.5318, 0.6199, 0.3761], ["O", "1a", 0.5301, 0.8697, 0.3755], ["O", "1a", 0.5642, 0.5309, 0.9799], ["O", "1a", 0.6765, 0.9546, 0.7511], ["O", "1a", 0.6823, 0.4617, 0.7491], ["O", "1a", 0.6965, 0.866, 0.0984], ["O", "1a", 0.7064, 0.3714, 0.0976], ["O", "1a", 0.7139, 0.1179, 0.1175], ["O", "1a", 0.7356, 0.6114, 0.1131], ["O", "1a", 0.7669, 0.5329, 0.5141], ["O", "1a", 0.7657, 0.0305, 0.5125], ["O", "1a", 0.8276, 0.1424, 0.8515], ["O", "1a", 0.8324, 0.6477, 0.8387], ["O", "1a", 0.8809, 0.8961, 0.8813], ["O", "1a", 0.9018, 0.4053, 0.8769], ["O", "1a", 0.8894, 0.7734, 0.2358], ["O", "1a", 0.8883, 0.27, 0.2376], ["O", "1a", 0.9261, 0.1401, 0.6521], ["O", "1a", 0.9256, 0.6472, 0.6555]], "relaxed_in": "r²SCAN", "starting_structure": "a guess, made by putting other elements into another crystal's structure, and relaxing or resizing it with learned potentials"}, "values": {"sites": {"Sr": {"Vzz_1e21_V_per_m2": 3.37, "asymmetry": 0.35, "isotope": "87Sr", "quadrupole_coupling_size_MHz": 24.8, "highest_NQR_line_MHz": 4.1}, "Bi1": {"Vzz_1e21_V_per_m2": -11.1, "asymmetry": 0.96, "Vzz_axis": "at 26° to its shortest bond (to O)", "isotope": "209Bi", "quadrupole_coupling_size_MHz": 113, "highest_NQR_line_MHz": 17.4}, "Bi2": {"Vzz_1e21_V_per_m2": -18.1, "asymmetry": 0.77, "Vzz_axis": "towards a neighbouring O", "isotope": "209Bi", "quadrupole_coupling_size_MHz": 184, "highest_NQR_line_MHz": 29.2}, "Bi3": {"Vzz_1e21_V_per_m2": -38.4, "asymmetry": 0.36, "Vzz_axis": "at 16° to its shortest bond (to O)", "isotope": "209Bi", "quadrupole_coupling_size_MHz": 391, "highest_NQR_line_MHz": 64.5}, "Bi4": {"Vzz_1e21_V_per_m2": -38.6, "asymmetry": 0.34, "Vzz_axis": "at 15° to its shortest bond (to O)", "isotope": "209Bi", "quadrupole_coupling_size_MHz": 394, "highest_NQR_line_MHz": 65.0}, "Bi5": {"Vzz_1e21_V_per_m2": -39.4, "asymmetry": 0.42, "Vzz_axis": "at 27° to its shortest bond (to O)", "isotope": "209Bi", "quadrupole_coupling_size_MHz": 402, "highest_NQR_line_MHz": 66.0}, "Bi6": {"Vzz_1e21_V_per_m2": -40.9, "asymmetry": 0.42, "Vzz_axis": "at 26° to its shortest bond (to O)", "isotope": "209Bi", "quadrupole_coupling_size_MHz": 417, "highest_NQR_line_MHz": 68.5}, "Bi7": {"Vzz_1e21_V_per_m2": -33.1, "asymmetry": 0.59, "Vzz_axis": "at 40° to its shortest bond (to O)", "isotope": "209Bi", "quadrupole_coupling_size_MHz": 338, "highest_NQR_line_MHz": 54.7}, "Bi8": {"Vzz_1e21_V_per_m2": -27.3, "asymmetry": 0.66, "Vzz_axis": "at 30° to its shortest bond (to O)", "isotope": "209Bi", "quadrupole_coupling_size_MHz": 278, "highest_NQR_line_MHz": 44.7}, "Bi9": {"Vzz_1e21_V_per_m2": -20.5, "asymmetry": 0.77, "Vzz_axis": "towards a neighbouring O", "isotope": "209Bi", "quadrupole_coupling_size_MHz": 210, "highest_NQR_line_MHz": 33.2}, "Bi10": {"Vzz_1e21_V_per_m2": 18.1, "asymmetry": 0.77, "Vzz_axis": "at 77° to its shortest bond (to O)", "isotope": "209Bi", "quadrupole_coupling_size_MHz": 185, "highest_NQR_line_MHz": 29.3}, "Bi11": {"Vzz_1e21_V_per_m2": -38.2, "asymmetry": 0.39, "Vzz_axis": "at 15° to its shortest bond (to O)", "isotope": "209Bi", "quadrupole_coupling_size_MHz": 390, "highest_NQR_line_MHz": 64.1}, "Bi12": {"Vzz_1e21_V_per_m2": -38.0, "asymmetry": 0.4, "Vzz_axis": "at 13° to its shortest bond (to O)", "isotope": "209Bi", "quadrupole_coupling_size_MHz": 388, "highest_NQR_line_MHz": 63.8}, "Bi13": {"Vzz_1e21_V_per_m2": -40.7, "asymmetry": 0.45, "Vzz_axis": "at 27° to its shortest bond (to O)", "isotope": "209Bi", "quadrupole_coupling_size_MHz": 416, "highest_NQR_line_MHz": 68.1}, "Bi14": {"Vzz_1e21_V_per_m2": -40.3, "asymmetry": 0.44, "Vzz_axis": "at 26° to its shortest bond (to O)", "isotope": "209Bi", "quadrupole_coupling_size_MHz": 411, "highest_NQR_line_MHz": 67.4}, "Bi15": {"Vzz_1e21_V_per_m2": -30.0, "asymmetry": 0.41, "Vzz_axis": "at 32° to its shortest bond (to O)", "isotope": "209Bi", "quadrupole_coupling_size_MHz": 306, "highest_NQR_line_MHz": 50.4}, "Ti1": {"Vzz_1e21_V_per_m2": 2.13, "asymmetry": 0.47, "isotope": "49Ti", "quadrupole_coupling_size_MHz": 12.7, "highest_NQR_line_MHz": 2.66}, "Ti2": {"Vzz_1e21_V_per_m2": 2.84, "asymmetry": 0.39, "isotope": "49Ti", "quadrupole_coupling_size_MHz": 17.0, "highest_NQR_line_MHz": 3.58}, "Ti3": {"Vzz_1e21_V_per_m2": 2.77, "asymmetry": 0.53, "isotope": "49Ti", "quadrupole_coupling_size_MHz": 16.5, "highest_NQR_line_MHz": 3.44}, "Ti4": {"Vzz_1e21_V_per_m2": -2.1, "asymmetry": 0.89, "isotope": "49Ti", "quadrupole_coupling_size_MHz": 12.5, "highest_NQR_line_MHz": 2.46}, "Ti5": {"Vzz_1e21_V_per_m2": 2.18, "asymmetry": 0.51, "isotope": "49Ti", "quadrupole_coupling_size_MHz": 13.0, "highest_NQR_line_MHz": 2.72}, "Ti6": {"Vzz_1e21_V_per_m2": -1.32, "asymmetry": 0.98, "isotope": "49Ti", "quadrupole_coupling_size_MHz": 7.89, "highest_NQR_line_MHz": 1.51}, "Ti7": {"Vzz_1e21_V_per_m2": -1.31, "asymmetry": 0.59, "isotope": "49Ti", "quadrupole_coupling_size_MHz": 7.83, "highest_NQR_line_MHz": 1.62}, "Ti8": {"Vzz_1e21_V_per_m2": 2.68, "asymmetry": 0.51, "isotope": "49Ti", "quadrupole_coupling_size_MHz": 16.0, "highest_NQR_line_MHz": 3.34}, "Ti9": {"Vzz_1e21_V_per_m2": 2.16, "asymmetry": 0.4, "isotope": "49Ti", "quadrupole_coupling_size_MHz": 12.9, "highest_NQR_line_MHz": 2.71}, "Ti10": {"Vzz_1e21_V_per_m2": 3.18, "asymmetry": 0.56, "isotope": "49Ti", "quadrupole_coupling_size_MHz": 19.0, "highest_NQR_line_MHz": 3.94}, "Ti11": {"Vzz_1e21_V_per_m2": 2.74, "asymmetry": 0.63, "isotope": "49Ti", "quadrupole_coupling_size_MHz": 16.4, "highest_NQR_line_MHz": 3.36}, "Ti12": {"Vzz_1e21_V_per_m2": 1.98, "asymmetry": 0.49, "isotope": "49Ti", "quadrupole_coupling_size_MHz": 11.8, "highest_NQR_line_MHz": 2.48}, "O1": {"Vzz_1e21_V_per_m2": -2.36, "asymmetry": 0.51, "isotope": "17O", "quadrupole_coupling_size_MHz": 1.46, "highest_NQR_line_MHz": 0.419}, "O2": {"Vzz_1e21_V_per_m2": -2.48, "asymmetry": 0.17, "isotope": "17O", "quadrupole_coupling_size_MHz": 1.53, "highest_NQR_line_MHz": 0.458}, "O3": {"Vzz_1e21_V_per_m2": -2.38, "asymmetry": 0.99, "isotope": "17O", "quadrupole_coupling_size_MHz": 1.47, "highest_NQR_line_MHz": 0.39}, "O4": {"Vzz_1e21_V_per_m2": 2.37, "asymmetry": 0.91, "isotope": "17O", "quadrupole_coupling_size_MHz": 1.46, "highest_NQR_line_MHz": 0.393}, "O5": {"Vzz_1e21_V_per_m2": -3.91, "asymmetry": 0.53, "isotope": "17O", "quadrupole_coupling_size_MHz": 2.42, "highest_NQR_line_MHz": 0.691}, "O6": {"Vzz_1e21_V_per_m2": -3.79, "asymmetry": 0.54, "isotope": "17O", "quadrupole_coupling_size_MHz": 2.34, "highest_NQR_line_MHz": 0.669}, "O7": {"Vzz_1e21_V_per_m2": 2.74, "asymmetry": 0.38, "isotope": "17O", "quadrupole_coupling_size_MHz": 1.69, "highest_NQR_line_MHz": 0.495}, "O8": {"Vzz_1e21_V_per_m2": 3.83, "asymmetry": 0.62, "isotope": "17O", "quadrupole_coupling_size_MHz": 2.37, "highest_NQR_line_MHz": 0.669}, "O9": {"Vzz_1e21_V_per_m2": 2.26, "asymmetry": 0.49, "isotope": "17O", "quadrupole_coupling_size_MHz": 1.4, "highest_NQR_line_MHz": 0.402}, "O10": {"Vzz_1e21_V_per_m2": 4.09, "asymmetry": 0.13, "isotope": "17O", "quadrupole_coupling_size_MHz": 2.53, "highest_NQR_line_MHz": 0.757}, "O11": {"Vzz_1e21_V_per_m2": -4.29, "asymmetry": 0.19, "isotope": "17O", "quadrupole_coupling_size_MHz": 2.66, "highest_NQR_line_MHz": 0.792}, "O12": {"Vzz_1e21_V_per_m2": -1.88, "asymmetry": 0.06, "isotope": "17O", "quadrupole_coupling_size_MHz": 1.16, "highest_NQR_line_MHz": 0.349}, "O13": {"Vzz_1e21_V_per_m2": -4.28, "asymmetry": 0.34, "isotope": "17O", "quadrupole_coupling_size_MHz": 2.65, "highest_NQR_line_MHz": 0.777}, "O14": {"Vzz_1e21_V_per_m2": -3.34, "asymmetry": 0.44, "isotope": "17O", "quadrupole_coupling_size_MHz": 2.07, "highest_NQR_line_MHz": 0.6}, "O15": {"Vzz_1e21_V_per_m2": -2.52, "asymmetry": 0.69, "isotope": "17O", "quadrupole_coupling_size_MHz": 1.56, "highest_NQR_line_MHz": 0.434}, "O16": {"Vzz_1e21_V_per_m2": -2.56, "asymmetry": 0.8, "isotope": "17O", "quadrupole_coupling_size_MHz": 1.59, "highest_NQR_line_MHz": 0.434}, "O17": {"Vzz_1e21_V_per_m2": -1.13, "asymmetry": 0.73, "isotope": "17O", "quadrupole_coupling_size_MHz": 0.7, "highest_NQR_line_MHz": 0.194}, "O18": {"Vzz_1e21_V_per_m2": 1.4, "asymmetry": 0.58, "isotope": "17O", "quadrupole_coupling_size_MHz": 0.869, "highest_NQR_line_MHz": 0.246}, "O19": {"Vzz_1e21_V_per_m2": -0.99, "asymmetry": 0.3, "isotope": "17O", "quadrupole_coupling_size_MHz": 0.611, "highest_NQR_line_MHz": 0.18}, "O20": {"Vzz_1e21_V_per_m2": -2.1, "asymmetry": 0.21, "isotope": "17O", "quadrupole_coupling_size_MHz": 1.3, "highest_NQR_line_MHz": 0.387}, "O21": {"Vzz_1e21_V_per_m2": -1.36, "asymmetry": 0.57, "isotope": "17O", "quadrupole_coupling_size_MHz": 0.839, "highest_NQR_line_MHz": 0.238}, "O22": {"Vzz_1e21_V_per_m2": -2.15, "asymmetry": 0.25, "isotope": "17O", "quadrupole_coupling_size_MHz": 1.33, "highest_NQR_line_MHz": 0.394}, "O23": {"Vzz_1e21_V_per_m2": -1.23, "asymmetry": 0.68, "isotope": "17O", "quadrupole_coupling_size_MHz": 0.763, "highest_NQR_line_MHz": 0.213}, "O24": {"Vzz_1e21_V_per_m2": -2.87, "asymmetry": 0.82, "isotope": "17O", "quadrupole_coupling_size_MHz": 1.77, "highest_NQR_line_MHz": 0.483}, "O25": {"Vzz_1e21_V_per_m2": -2.22, "asymmetry": 0.27, "isotope": "17O", "quadrupole_coupling_size_MHz": 1.38, "highest_NQR_line_MHz": 0.407}, "O26": {"Vzz_1e21_V_per_m2": -3.07, "asymmetry": 0.29, "isotope": "17O", "quadrupole_coupling_size_MHz": 1.9, "highest_NQR_line_MHz": 0.56}, "O27": {"Vzz_1e21_V_per_m2": 2.68, "asymmetry": 0.4, "isotope": "17O", "quadrupole_coupling_size_MHz": 1.66, "highest_NQR_line_MHz": 0.483}, "O28": {"Vzz_1e21_V_per_m2": 2.36, "asymmetry": 0.84, "isotope": "17O", "quadrupole_coupling_size_MHz": 1.46, "highest_NQR_line_MHz": 0.396}, "O29": {"Vzz_1e21_V_per_m2": -3.7, "asymmetry": 0.62, "isotope": "17O", "quadrupole_coupling_size_MHz": 2.29, "highest_NQR_line_MHz": 0.645}, "O30": {"Vzz_1e21_V_per_m2": 2.39, "asymmetry": 0.88, "isotope": "17O", "quadrupole_coupling_size_MHz": 1.48, "highest_NQR_line_MHz": 0.398}, "O31": {"Vzz_1e21_V_per_m2": -3.68, "asymmetry": 0.63, "isotope": "17O", "quadrupole_coupling_size_MHz": 2.28, "highest_NQR_line_MHz": 0.64}, "O32": {"Vzz_1e21_V_per_m2": 2.91, "asymmetry": 0.37, "isotope": "17O", "quadrupole_coupling_size_MHz": 1.8, "highest_NQR_line_MHz": 0.526}, "O33": {"Vzz_1e21_V_per_m2": 5.74, "asymmetry": 0.29, "isotope": "17O", "quadrupole_coupling_size_MHz": 3.56, "highest_NQR_line_MHz": 1.05}, "O34": {"Vzz_1e21_V_per_m2": 2.45, "asymmetry": 0.67, "isotope": "17O", "quadrupole_coupling_size_MHz": 1.51, "highest_NQR_line_MHz": 0.423}, "O35": {"Vzz_1e21_V_per_m2": -2.53, "asymmetry": 0.49, "isotope": "17O", "quadrupole_coupling_size_MHz": 1.57, "highest_NQR_line_MHz": 0.451}, "O36": {"Vzz_1e21_V_per_m2": -2.58, "asymmetry": 0.17, "isotope": "17O", "quadrupole_coupling_size_MHz": 1.6, "highest_NQR_line_MHz": 0.477}, "O37": {"Vzz_1e21_V_per_m2": 2.1, "asymmetry": 0.89, "isotope": "17O", "quadrupole_coupling_size_MHz": 1.3, "highest_NQR_line_MHz": 0.349}, "O38": {"Vzz_1e21_V_per_m2": -3.41, "asymmetry": 0.34, "isotope": "17O", "quadrupole_coupling_size_MHz": 2.11, "highest_NQR_line_MHz": 0.62}, "O39": {"Vzz_1e21_V_per_m2": -2.49, "asymmetry": 0.65, "isotope": "17O", "quadrupole_coupling_size_MHz": 1.54, "highest_NQR_line_MHz": 0.431}, "O40": {"Vzz_1e21_V_per_m2": -2.67, "asymmetry": 0.55, "isotope": "17O", "quadrupole_coupling_size_MHz": 1.66, "highest_NQR_line_MHz": 0.472}, "O41": {"Vzz_1e21_V_per_m2": -1.0, "asymmetry": 0.69, "isotope": "17O", "quadrupole_coupling_size_MHz": 0.618, "highest_NQR_line_MHz": 0.172}, "O42": {"Vzz_1e21_V_per_m2": 3.11, "asymmetry": 0.2, "isotope": "17O", "quadrupole_coupling_size_MHz": 1.92, "highest_NQR_line_MHz": 0.573}, "O43": {"Vzz_1e21_V_per_m2": -2.1, "asymmetry": 0.27, "isotope": "17O", "quadrupole_coupling_size_MHz": 1.3, "highest_NQR_line_MHz": 0.385}, "O44": {"Vzz_1e21_V_per_m2": -1.83, "asymmetry": 0.22, "isotope": "17O", "quadrupole_coupling_size_MHz": 1.13, "highest_NQR_line_MHz": 0.336}, "O45": {"Vzz_1e21_V_per_m2": -2.09, "asymmetry": 0.19, "isotope": "17O", "quadrupole_coupling_size_MHz": 1.29, "highest_NQR_line_MHz": 0.386}, "O46": {"Vzz_1e21_V_per_m2": -2.27, "asymmetry": 0.33, "isotope": "17O", "quadrupole_coupling_size_MHz": 1.41, "highest_NQR_line_MHz": 0.413}, "O47": {"Vzz_1e21_V_per_m2": -1.94, "asymmetry": 0.51, "isotope": "17O", "quadrupole_coupling_size_MHz": 1.2, "highest_NQR_line_MHz": 0.345}, "O48": {"Vzz_1e21_V_per_m2": 3.67, "asymmetry": 0.61, "isotope": "17O", "quadrupole_coupling_size_MHz": 2.27, "highest_NQR_line_MHz": 0.641}}}, "ground_state": {"method": "r²SCAN", "program": "dft", "energy_above_hull_meV_per_atom": 8, "magnetic_order": "ferromagnetic", "kind_of_order_is_decided_in_this_method": false}, "notes_on_the_results": {"notes": ["By Löwdin's projections, Bi13's p orbital along the axis of Vzz holds 0.63 electrons, and the two across it 0.51 each on average; Bi14's p orbital along the axis of Vzz holds 0.62 electrons, and the two across it 0.51 each on average; Bi6's p orbital along the axis of Vzz holds 0.62 electrons, and the two across it 0.51 each on average. These counts move charge from anions to cations, so they compare only between sites with like neighbours, and to about 0.03 electron. In our tests an imbalance of under 0.2 electron followed the gradient poorly.", "Where the asymmetry is near 1, Vzz's sign and axis say little.", "The remaining notes are on the crystal's structure and ground state.", "The magnetic order is undecided, since the lowest states are too close to rank with confidence.", "The gap depends on the order: in r²SCAN and on the same k-points, another state, with opposed spins and no net moment, has a gap that is 0.08 eV wider.", "The ground state's band edges weren't searched for again with spin–orbit coupling, so its gap with that may be too wide.", "In r²SCAN, a gap as narrow as this crystal's is often half the real one, or less."]}, "run_times": {"this_property": ["r²SCAN single point with electric field gradients (76 atoms, 42 k-points, spin-polarised, 800 eV cutoff): 14 min on 32 vCPUs (AMD EPYC).", "r²SCAN single point (76 atoms, 42 k-points, spin-polarised): 14 min on 16 vCPUs (AMD EPYC).", "Together these used 11 vCPU-hours."]}}